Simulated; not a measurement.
{"material": "C2/m TaTe₂(20-1) on P6₃/mmc Pm(0001)", "family": "joints between two conductors", "design": {"substrate": "Pm", "film": "TaTe2", "fit": 1}, "method": "One abrupt interface between two stoichiometric slabs in vacuum, at 0 K, with the film strained to the substrate. Indices are on the axes of each space group's standard setting. Each crystal was relaxed beforehand in r²SCAN+rVV10 in VASP. The learned potential PET-MAD ranked its faces and endings, and with D3 chose the arrangement, and but for magnetic metals and some other magnets set the film's thinning and inner displacements and each slab's far face, which DFT holds as they are. r²SCAN+rVV10 in our DFT code (PAW, 480 eV, dipole correction) relaxed up to 6 Å on each side of the interface, and the same atoms of each slab alone, for up to three pairs of endings. The values are those of the pair with the highest work of separation less the cost of its two cuts, which is the potential's less what the bare slabs gain in DFT.", "check_against_measurements": {"summary": "The works were compared with published values for 30 pairs. The 6 pairs of solid elements, whose values rest on estimated surface energies, were 0.27 J/m² off (root mean square), but the 24 of a metal on a carbide, nitride or boride, mostly measured as liquid drops and then raised by 28% (the median by which the solid metals' calculated surface energies exceed their liquids' measured surface tensions), were 1.3 J/m² too high on average, and their differences hardly beat predicting none (1.15 against 1.26 J/m²). The work functions of 41 faces, nearly all of elements, were 0.31 eV off, and 0.11 eV too low on average. Works between other compounds, and the distance, are unchecked. About a fifth of the library was added after this comparison: most of its magnets, ordered alloys and semimetals, every crystal of over 24 atoms, and those with Pr, Nd or a noble gas.", "properties": {"work of separation": {"bar": "missed, with an error in a change of 1.18 J/m², against a bar of 0.45 and 1.44 for predicting no change", "least_change_taken_as_resolved": "1.45 J/m²"}, "contact potential": {"bar": "missed, with an error in a change of 0.41 eV, against a bar of 0.30 and 0.82 for predicting no change", "least_change_taken_as_resolved": "0.45 eV"}}}, "warnings": ["The 4f electrons of Pm are held in the core, as for a trivalent atom, by pslibrary's PAW files with an added f projector that was set by agreement with VASP.", "Nothing tests how far the two crystals would react in time, or whether this interface could be grown. Other faces, endings or oxygen contents can give very different values."], "caution": "Some of these results are doubtful; see the notes after them.", "substrate": {"formula": "Pm", "space_group": "P6_3/mmc", "lattice_lengths_A": [3.66, 3.66, 11.747], "face": "(0001)", "cells_in_the_ending": 1, "outer_planes_before_relaxing": "Pm, Pm at 2.9 Å", "bare_work_function_eV": 3.35}, "film": {"formula": "TaTe2", "space_group": "C2/m", "lattice_lengths_A": [14.91, 3.671, 9.456], "face": "(20-1)", "cells_in_the_ending": 1, "outer_planes_before_relaxing": "Te₂, Te at 0.6 Å, Ta₃ at 2.0 Å", "on_the_relaxed_bare_face": "each element's outermost atom lies at a depth of 0.0 Å for Te and 2.0 Å for Ta", "note": "The lattice lengths are the unstrained crystal's, and the bare levels the strained film's.", "bare_work_function_eV": 4.96}, "fit": "2 cells of TaTe₂(20-1) on 6 of Pm(0001), with [010] along [11-20], in 69.6 Å² and 60 atoms; the film is strained by −0.3% and −1.7% in the plane and +1.0% along its normal", "values": {"work_of_separation_J_per_m2": 2.29, "shortest_distance_across_A": 3.1, "contact_potential_eV": 1.61}, "standard_errors": {}, "definitions": {"work_of_separation_J_per_m2": "The energy to part the interface into two relaxed slabs, with the film still strained.", "shortest_distance_across_A": "The shortest distance between an atom of the substrate and one of the film.", "contact_potential_eV": "The film's work function less the substrate's, on the bare faces that join."}, "search": ["the learned potential PET-MAD, with D3's dispersion, relaxed 32 placings, and has a work of separation of 2.15 J/m² for this one", "Pm ends, before relaxing and in one cell of its face, in Pm, Pm at 2.9 Å", "TaTe₂ ends, before relaxing and in one cell of its face, in Te₂, Te at 0.6 Å, Ta₃ at 2.0 Å", "the potential has no spin, and was given La in place of Pm"], "other_endings": [], "bonding": "shortest distance across 3.10 Å (Te–Pm, the film's atom first); contacts within 1.17 times their covalent radii and 0.7 Å of both atoms' shortest: Te–Pm 25.9 per nm² at 3.10–3.40 Å", "structure": {"cell_A": [[-7.321, 0.0, 0.0], [1.83, -9.51, 0.0], [0.0, 0.0, 35.84]], "symbols": "Pm Pm Pm Pm Pm Pm Pm Pm Pm Pm Pm Pm Pm Pm Pm Pm Pm Pm Pm Pm Pm Pm Pm Pm Te Te Te Ta Ta Ta Te Te Te Te Te Te Ta Ta Ta Te Te Te Te Te Te Ta Ta Ta Te Te Te Te Te Te Ta Ta Ta Te Te Te", "substrate_atoms": 24, "positions_from_the_learned_potential_A": [[-3.65, -4.23, 6.89], [-3.64, -6.35, 9.75], [-3.08, -4.6, 12.65], [-5.34, -5.43, 15.51], [-5.48, -1.06, 6.89], [-5.47, -3.18, 9.75], [-5.02, -1.4, 12.95], [-0.0, -2.16, 15.84], [0.02, -4.23, 6.89], [0.02, -6.35, 9.75], [0.5, -4.49, 12.91], [-1.79, -5.38, 15.82], [-1.82, -1.06, 6.89], [-1.81, -3.18, 9.75], [-1.29, -1.39, 12.45], [-3.48, -2.26, 15.54], [-1.82, -7.4, 6.89], [-3.64, -0.01, 9.75], [-1.26, -7.77, 12.99], [-3.6, -8.5, 15.85], [-5.48, -7.4, 6.89], [-7.3, -0.01, 9.75], [-4.89, -7.71, 12.59], [0.25, -8.65, 15.59], [-3.64, -4.28, 28.95], [-5.47, -1.24, 28.9], [-1.8, -7.49, 28.45], [-5.47, -4.93, 27.02], [-3.63, -2.2, 26.96], [-3.64, -9.01, 26.89], [-3.63, -6.46, 25.5], [-5.47, -3.16, 25.02], [-3.64, -0.14, 24.96], [-1.8, -7.44, 22.05], [-3.56, -4.34, 21.56], [-5.48, -1.12, 21.98], [-3.19, -8.72, 20.04], [-5.73, -5.19, 19.98], [-3.92, -2.05, 19.96], [-3.47, -0.15, 17.99], [-3.58, -6.42, 18.39], [-5.34, -3.33, 17.96], [0.02, -4.28, 28.95], [-1.81, -1.24, 28.9], [-5.46, -7.49, 28.45], [-1.81, -4.93, 27.02], [0.03, -2.2, 26.96], [0.02, -9.01, 26.89], [0.03, -6.46, 25.5], [-1.81, -3.16, 25.02], [0.02, -0.14, 24.96], [-5.38, -7.5, 21.57], [0.03, -4.31, 22.04], [-1.74, -1.18, 21.51], [-0.23, -8.34, 19.98], [-1.39, -5.59, 20.04], [0.42, -2.46, 20.02], [-7.23, -0.09, 18.4], [0.18, -6.48, 17.98], [-1.77, -3.28, 18.38]], "relaxed_positions_A": [[-3.65, -4.23, 6.89], [-3.64, -6.35, 9.75], [-3.63, -4.18, 12.66], [-5.41, -5.15, 15.5], [-5.48, -1.06, 6.89], [-5.47, -3.18, 9.75], [-5.49, -0.99, 12.73], [0.0, -1.93, 15.66], [0.02, -4.23, 6.89], [0.02, -6.35, 9.75], [0.0, -4.17, 12.72], [-1.83, -5.11, 15.65], [-1.82, -1.06, 6.89], [-1.81, -3.18, 9.75], [-1.8, -1.02, 12.66], [-3.58, -1.98, 15.52], [-1.82, -7.4, 6.89], [-3.64, -0.01, 9.75], [-1.84, -7.34, 12.73], [-3.66, -8.27, 15.66], [-5.48, -7.4, 6.89], [-7.3, -0.01, 9.75], [-5.47, -7.35, 12.66], [0.09, -8.32, 15.51], [-3.68, -4.11, 28.74], [-5.51, -1.07, 28.7], [-1.85, -7.31, 28.24], [-5.51, -4.75, 26.81], [-3.68, -2.03, 26.75], [-3.68, -8.83, 26.69], [-3.68, -6.28, 25.3], [-5.51, -2.98, 24.82], [-3.68, 0.03, 24.76], [-1.8, -7.22, 21.92], [-3.57, -4.11, 21.35], [-5.46, -0.9, 21.84], [-3.23, -8.47, 19.92], [-5.76, -4.96, 19.81], [-3.92, -1.77, 19.79], [-3.56, 0.13, 17.81], [-3.61, -6.18, 18.2], [-5.39, -3.06, 17.81], [-0.02, -4.11, 28.74], [-1.85, -1.07, 28.7], [-5.51, -7.31, 28.24], [-1.85, -4.75, 26.81], [-0.02, -2.03, 26.75], [-0.02, -8.83, 26.69], [-0.02, -6.28, 25.3], [-1.85, -2.98, 24.82], [-0.02, 0.03, 24.76], [-5.39, -7.28, 21.37], [0.03, -4.09, 21.9], [-1.74, -0.94, 21.34], [-0.28, -8.1, 19.81], [-1.43, -5.33, 19.92], [0.39, -2.19, 19.91], [-7.27, 0.15, 18.21], [0.1, -6.22, 17.81], [-1.78, -3.03, 18.19]], "largest_force_eV_per_A": 0.079}, "notes_on_the_results": {"warnings": ["The joined cell has rearranged, moving an atom of Pm in Pm by 2.2 Å, and another search could end elsewhere.", "Alone, the slab of Pm has rearranged, moving an atom of Pm by 2.1 Å, much as in the joined cell. Its bare levels are that slab's, and the work is measured against it.", "In the joined cell, through much of the slab of TaTe₂, some distances between neighbours have changed by about 0.5 Å beyond any strain, so it may no longer have the structure that is named."]}, "run_times": ["structure search with the learned potential PET-MAD and D3 (60 atoms): 143 s on 16 vCPUs (AMD EPYC).", "r²SCAN+rVV10 relaxation of a slab in our DFT code, 2 runs (36 to 60 atoms): 53 to 351 s each on 16 vCPUs (AMD EPYC).", "r²SCAN+rVV10 single point of a slab in our DFT code, 3 runs (24 to 60 atoms): 47 to 388 s each on 16 vCPUs (AMD EPYC).", "r²SCAN+rVV10 relaxation of a slab in our DFT code (24 atoms): 156 s on 16 vCPUs (AMD EPYC)."]}